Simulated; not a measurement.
{"formula": "Nb3Mn8Ga", "space_group": "P3m1", "property": "electric field gradients and quadrupole couplings", "method": {"name": "r²SCAN", "program": "dft", "known_error": "In our tests on 74 crystals, none a known magnet or with a U, 83 quadrupole couplings lay typically 10% from the measured ones, but small ones can be far off, and in four salts with nearly degenerate d orbitals Fe's Mössbauer splittings were mostly 1.6 to 3 times too large."}, "notes": ["The gradients are for atoms at rest. Vzz is the tensor's principal value of largest size. A coupling is the size of eQVzz/h, for the isotope's tabulated quadrupole moment Q (Stone, IAEA, INDC(NDS)-0833, 2021). A site's number counts its element's sites in the structure's order.", "The remaining notes are on the crystal's structure and ground state.", "A non-collinear magnetic order, of which none was calculated, may be lower.", "r²SCAN can give a metal moments that are too large, or that the real one lacks, and can choose the wrong order."], "caution": "Some of these results are doubtful; see the notes after them.", "values": {"sites": {"Nb1": {"Vzz_1e21_V_per_m2": -6.52, "asymmetry": 0.61, "isotope": "93Nb", "quadrupole_coupling_size_MHz": 50.4, "highest_NQR_line_MHz": 8.15}, "Nb2": {"Vzz_1e21_V_per_m2": -3.11, "asymmetry": 0.87, "isotope": "93Nb", "quadrupole_coupling_size_MHz": 24.0, "highest_NQR_line_MHz": 3.75}, "Nb3": {"Vzz_1e21_V_per_m2": -1.64, "asymmetry": 0.06, "isotope": "93Nb", "quadrupole_coupling_size_MHz": 12.7, "highest_NQR_line_MHz": 2.11}, "Mn1": {"Vzz_1e21_V_per_m2": -3.28, "asymmetry": 0.46, "isotope": "55Mn", "quadrupole_coupling_size_MHz": 26.2, "highest_NQR_line_MHz": 7.55}, "Mn2": {"Vzz_1e21_V_per_m2": -4.35, "asymmetry": 0.02, "isotope": "55Mn", "quadrupole_coupling_size_MHz": 34.7, "highest_NQR_line_MHz": 10.4}, "Mn3": {"Vzz_1e21_V_per_m2": 3.02, "asymmetry": 0.28, "isotope": "55Mn", "quadrupole_coupling_size_MHz": 24.1, "highest_NQR_line_MHz": 7.12}, "Mn4": {"Vzz_1e21_V_per_m2": -3.1, "asymmetry": 1.0, "isotope": "55Mn", "quadrupole_coupling_size_MHz": 24.7, "highest_NQR_line_MHz": 6.55}, "Ga": {"Vzz_1e21_V_per_m2": -2.98, "asymmetry": 0.95, "Vzz_axis": "towards a neighbouring Nb", "isotope": "69Ga", "quadrupole_coupling_size_MHz": 12.3, "highest_NQR_line_MHz": 7.02}}}, "structure": {"cell": {"a": 5, "c": 7.933}, "sites": [["Nb", "1a", 0, 0, 0], ["Nb", "1a", 0, 0, 0.3555], ["Nb", "1b", "1/3", "2/3", 0.5032], ["Mn", "1c", "2/3", "1/3", 0.4263], ["Mn", "1c", "2/3", "1/3", 0.9275], ["Mn", "3d", 0.4951, 0.5049, 0.1778], ["Mn", "3d", 0.8386, 0.1614, 0.6798], ["Ga", "1b", "1/3", "2/3", 0.866]], "relaxed_in": "r²SCAN", "starting_structure": "a calculated one, made by putting other elements into a structure from the Materials Project or the Crystallography Open Database and relaxing it with the learned potential PET-OMat"}, "ground_state": {"method": "r²SCAN", "program": "dft", "energy_above_hull_meV_per_atom": 66, "magnetic_order": "antiferromagnetic"}, "notes_on_the_results": {"notes": ["By Löwdin's projections, Ga's p orbital along the axis of Vzz holds 0.99 electrons, and the two across it 0.93 each on average. These counts move charge from anions to cations, so they compare only between sites with like neighbours, and to about 0.03 electron. In our tests an imbalance of under 0.2 electron followed the gradient poorly.", "At Nb1, Nb2, Nb3, Mn1, Mn2, Mn3 and Mn4, a coarser mesh of k-points may change the gradient by up to a quarter, or by 0.04 × 10²¹ V/m² where it is small.", "The gradients are those of the magnetic state, whose order, uneven filling of the orbitals or slight distortion can give a site a gradient or an asymmetry that the structure's symmetry forbids. Where it makes a site's atoms differ, the largest is given. Vzz runs from +2.71 to +3.02 at Mn3 and from −3.10 to −2.79 at Mn4. An NQR line leaves out the hyperfine field of that order, which would split it.", "Where the asymmetry is near 1, Vzz's sign and axis say little.", "The remaining notes are on the crystal's structure and ground state.", "In its magnetic order, a distortion strains the crystal by up to 1.4% and shifts atoms by up to 0.10 Å, which is averaged out in the structure that is given."]}, "run_times": {"this_property": ["r²SCAN single point with electric field gradients, 2 runs (24 atoms, spin-polarised): 2.8 min (280 k-points) and 6.2 min (540 k-points) on 16 vCPUs (AMD EPYC).", "r²SCAN single point (24 atoms, 280 k-points, spin-polarised): 3.1 min on 16 vCPUs (AMD EPYC).", "Together these used 3.2 vCPU-hours."]}}